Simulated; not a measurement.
{"formula": "Sc2RhAg", "space_group": "Fm-3m", "property": "optical response and colour of a metal", "method": {"name": "r²SCAN", "program": "dft", "known_error": "In our tests on 21 metals, its reflectance near 633 nm missed the measured one by 4 percentage points in the median, but by 19 to 28 in copper, TiN and AuAl₂, and in an earlier test by 38 in VN."}, "notes": ["The spectrum is that of independent particles, without local fields or spin–orbit coupling. The free electrons' damping isn't calculated, but taken as 0.1 eV. The transitions between bands are smeared by 0.1 eV, and their lifetimes, which would smooth peaks and dips, are left out.", "A reflectance is a flat surface's at normal incidence, and the colour is that of its mirror reflection in daylight. They and ε are means over polarisations. The film is free-standing and has that mean ε, and the sunlight is AM1.5G. The sphere is far smaller than the wavelength, and a value for a range is a mean over photon energy. The dip is the lowest clear local minimum from 390 to 750 nm, and its place is only rough.", "r²SCAN puts the filled d bands of Ag too high, so any transitions from them begin too low, in a true metal by some tenths of an eV.", "The lowest plasmon is taken as the first energy at which ε₁ rises through zero with an ε₂ under 2, or under 5 if that zero is sharp. The strongest peak of energy loss can lie far higher. Over 8 eV ε₁ often grazes zero, so the plasmon can be many eV wide, and another zero could have counted. Its energy hasn't been tested against measurement."], "caution": "The crystal's structure or ground state is in some doubt; see the notes after the results.", "structure": {"cell": {"a": 6.618}, "sites": [["Sc", "8c", 0.25, 0.25, 0.25], ["Rh", "4a", 0, 0, 0], ["Ag", "4b", 0.5, 0.5, 0.5]], "relaxed_in": "r²SCAN", "starting_structure": "a calculated one from the Alexandria database"}, "values": {"unscreened_plasma_energy_of_free_electrons_eV": 5.43, "lowest_plasmon_eV": 12.11, "interband_onset_eV": null, "reflectance_percent": {"450 nm": 34, "550 nm": 41, "633 nm": 47, "650 nm": 48}, "permittivity_at_633_nm": {"ε1": -2.2, "ε2": 9.6}, "dip_in_reflectance": {"wavelength_nm": 490, "reflectance_percent": 29}, "interband_ε2": {"0.5 eV": 83, "0.75 eV": 30, "1 eV": 14, "1.25 eV": 11, "1.5 eV": 8.5, "2 eV": 9.2, "3 eV": 9.9, "5 eV": 9.7}, "plasmonic_quality_−ε1/ε2_at_633_nm": 0.23, "colour_CIELAB": {"L*": 70, "a*": 7, "b*": 9, "C*": 12}, "sunlight_absorbed_by_an_opaque_piece_percent": 41, "daylight_through_a_10_nm_film_percent": 47, "absorption_of_a_small_sphere_in_water_um2_per_um3": {"400 to 700 nm": 22, "700 to 1350 nm": 8.8}, "mean_interband_ε2_from_800_to_2500_nm": 24}, "ground_state": {"method": "r²SCAN", "program": "dft", "energy_above_hull_meV_per_atom": 47, "magnetic_order": "none"}, "notes_on_the_results": {"notes": ["The mean ε₁ first rises through zero at 2.34 eV, but with an ε₂ of 6.9 that is too damped to count as a plasmon. The lowest zero that is sharp, or has little loss, is the plasmon at 12.11 eV.", "Up to 8 eV, the mean ε₂ of the transitions between bands has local peaks of 12 at 3.5 eV, 13 at 4.6 eV and 5.8 at 7.1 eV. It is already over 1 at 0.3 eV, the lowest energy that is looked at, so no onset is given. A clear window, in which it stays under 1 just above the plasmon, is looked for only where the plasmon lies under 5 eV.", "Between 0.5 and 5 eV, a small sphere of it in water absorbs with its most prominent peak at 4.09 eV, where its cross-section for each volume is 44 μm² per μm³ and ε is 0.45 + 8.1i. By 5 eV that cross-section has risen further, to 55. The sphere's plasmon needs ε₁ near −3.5 and a small ε₂.", "The remaining notes are on the crystal's structure and ground state.", "Another structure of this formula, one from Alexandria in space group P4/mmm, lies 35 meV per atom below the crystal."]}, "run_times": {"this_property": ["r²SCAN single point with independent-particle optics (4 atoms, 9×9×9 k-mesh, 67 bands, k·p interpolation between the k-points): 21 s on 4 vCPUs (AMD EPYC)."]}}